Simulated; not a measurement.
{"formula": "La2ZrS5", "space_group": "Pnma", "property": "relaxed structure and ground state", "method": {"name": "PBE0", "program": "dft", "in_general": "The crystal is relaxed with density functional theory in a plane-wave PAW code, using PBE0, a hybrid functional with a quarter of exact exchange, with spin. DFT starts from a learned potential's guess (PET-MAD or PET-OMat) where that lies near the starting structure, and from the starting structure too where the guess goes far. A few collinear magnetic orders are tried wherever a moment survives, and the relaxation keeps the starting symmetry unless such an order lowers it. All this is at 0 K, for perfectly ordered crystals, without zero-point energy, spin–orbit coupling, a Hubbard U or long-range dispersion forces. Here r²SCAN relaxes each crystal first and searches its magnetic orders. PBE0 then relaxes it again on a coarser k-mesh, and its energy is corrected to the usual mesh by the change that r²SCAN shows between the two. In HSE06, where we tested it, that leaves an error of about 2 meV per atom in an insulator, and up to 20 in a metal. Where both functionals give a crystal no moments and a gap of over 0.15 eV, and r²SCAN shows that the coarser mesh displaces its structure, that is corrected in the same way.", "caveats": ["PBE0 is meant for wide gaps. In our tests, those that it put under 5 eV were 0.5 eV too wide on average, though ZnO's and AgCl's were a little too narrow."]}, "structure": {"cell": {"a": 11.551, "b": 8.193, "c": 7.412}, "sites": [["La", "8d", 0.1724, 0.0011, 0.0527], ["Zr", "4c", 0.0093, 0.25, 0.5727], ["S", "4c", 0.0048, 0.25, 0.9399], ["S", "4c", 0.19, 0.25, 0.3573], ["S", "4c", 0.2931, 0.25, 0.8364], ["S", "8d", 0.0759, 0.5342, 0.6738]], "relaxed_in": "PBE0", "starting_structure": "a measured one from the Crystallography Open Database", "before_relaxation": {"space_group": "Pnma", "cell": {"a": 11.478, "b": 8.201, "c": 7.38}, "sites": [["La", "8d", 0.1712, 0.0018, 0.0584], ["Zr", "4c", 0.01, 0.25, 0.5709], ["S", "4c", 0.0044, 0.25, 0.9423], ["S", "4c", 0.1931, 0.25, 0.3594], ["S", "4c", 0.2915, 0.25, 0.84], ["S", "8d", 0.0736, 0.5347, 0.6777]]}}, "values": {"volume_Å3_per_atom": 21.92, "density_g_per_cm3": 5.01, "formation_energy_eV_per_atom": -2.253, "band_gap_eV": 2.54, "least_direct_gap_eV": 2.54, "magnetic_order": "none"}, "measured": ["Measured at 100 K: a = 11.478 Å, b = 8.201 Å and c = 7.380 Å (Raw and Ibers, Acta Crystallographica E, 2011; COD 2232987). The relaxed volume is 1.0% larger. In the measured cell, the relaxed fractional coordinates put every atom within 0.05 Å of its measured place."], "notes_on_the_results": {"notes": ["Relaxed La₂ZrS₅: space group Pnma, 32 atoms in the primitive cell, 21.92 Å³ per atom, 5.01 g/cm³", "Neighbours: La has 9 S (8 at 2.90 to 3.05 and 1 at 3.52 Å). Zr has 7 S at 2.56 to 2.73 Å. S1 has 1 Zr at 2.72 Å and 4 La (2 at 2.90 and 2 at 2.93 Å). S2 has 1 Zr at 2.63 Å and 4 La (2 at 2.98 and 2 at 3.05 Å). S3 has 1 Zr at 2.59 Å and 4 La (2 at 2.94 and 2 at 2.97 Å). S4 has 2 Zr at 2.56 and 2.73 Å (107° apart) and 3 La (1 at 3.04, 1 at 3.05 and 1 at 3.52 Å).", "Formation energy: −2.253 eV per atom, from double hcp La (space group P6_3/mmc), hcp Zr (space group P6_3/mmc) and orthorhombic S₈ (space group Fddd).", "Magnetism: no moments.", "r²SCAN had relaxed the crystal to 22.19 Å³ per atom.", "Band gap (PBE0): 2.54 eV, direct, at Γ. On this structure r²SCAN's gap is 1.41 eV, and direct. PBE0 is meant for wide gaps. In our tests, those that it put under 5 eV were 0.5 eV too wide on average, though ZnO's and AgCl's were a little too narrow."]}, "run_times": {"this_calculation": ["The learned potential PET-MAD, first guess at the structure, which DFT may not use (32 atoms): 15 s on 4 vCPUs (AMD EPYC).", "r²SCAN single point, 3 runs (32 atoms): from 12 s (64 k-points) to 21 s (18 k-points, spin-polarised) on 16 vCPUs (AMD EPYC), summing to 48 s.", "r²SCAN single point (32 atoms, 8 k-points): 15 s on 4 vCPUs (AMD EPYC).", "r²SCAN relaxation (32 atoms, 18 k-points, 7 steps): 17 s on 16 vCPUs (AMD EPYC).", "PBE0 relaxation (32 atoms, 8 k-points, 6 steps): 50 s on 32 vCPUs (AMD EPYC).", "r²SCAN single point with band energies (32 atoms, 18 k-points, bands at 60 k-points): 24 s on 16 vCPUs (AMD EPYC).", "r²SCAN single point with band energies (32 atoms, 18 k-points, bands at 5 k-points): 35 s on 4 vCPUs (AMD EPYC).", "PBE0 single point (32 atoms, 24 k-points): 32 s on 32 vCPUs (AMD EPYC).", "Together these used 72 vCPU-minutes."]}}